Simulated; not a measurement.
{"formula": "KMnF3", "space_group": "Pm-3m", "property": "the elastic constants, and the bulk, shear and Young's moduli, in a hybrid", "method": {"name": "small strains in a hybrid, starting from the crystal as relaxed in r²SCAN0", "program": "dft", "run_in": "r²SCAN0", "as_run": ["The DFT code strained the relaxed crystal in r²SCAN0. Its stresses aren't corrected for its coarse k-mesh, since r²SCAN may not hold this insulator's state."], "in_general": "The crystal is strained slightly along each independent direction, in the hybrid that relaxed it and its own magnetic order. Each cell's atoms are relaxed on a coarse k-mesh, and r²SCAN's change of stress on a fine one corrects for that, except in a magnetic or correlated insulator, or where a strain nearly closes r²SCAN's gap. The moduli are Hill's means at 0 K. The DFT code relaxes the crystal and each strained cell's atoms, and gives the stresses. Our own scripts combine them and fit the constants."}, "caution": "Some of these results are doubtful; see the notes after them.", "structure": {"cell": {"a": 4.165}, "sites": [["K", "1a", 0, 0, 0], ["Mn", "1b", 0.5, 0.5, 0.5], ["F", "3c", 0, 0.5, 0.5]], "relaxed_in": "r²SCAN0", "starting_structure": "a measured one from the Crystallography Open Database"}, "values": {"bulk_modulus_in_GPa": 74, "shear_modulus_in_GPa": 34, "Young's_modulus_in_GPa": 88}, "notes_on_the_results": {"notes": ["The DFT code strained the relaxed crystal in r²SCAN0. Its stresses aren't corrected for its coarse k-mesh, since r²SCAN may not hold this insulator's state.", "Elastic constants in GPa (atoms relaxed under strains of about 1%): C₁₁ = 138, C₁₂ = 42.0, C₄₄ = 26.6.", "A polycrystal, by Hill's mean: bulk modulus 74.0 GPa, shear modulus 33.8 GPa, Young's modulus 87.9 GPa, Poisson's ratio 0.30."]}, "run_times": {"this_calculation": ["r²SCAN0 relaxation in a fixed cell for the elastic constants, 3 runs (10 atoms, 3×3×3 k-mesh, spin-polarised, 1 step): 7 to 15 s each on 16 vCPUs, summing to 33 s."]}}